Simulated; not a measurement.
{"formula": "MgZrBi2", "space_group": "P4/mmm", "property": "relaxed structure and formation energy", "method": {"name": "r²SCAN+rVV10", "program": "dft"}, "notes": ["A learned potential took the relaxation's first steps, and DFT finished it. No distortion of lower symmetry was looked for, except any that an order of spins or orbitals brings, so the crystal may be unstable against one.", "The values with spin–orbit coupling rest on a further run, with no atom moved. All the others leave it out. In our tests on four compounds of Pb, formation energies lay 0.12 eV per atom below measured enthalpies on average without the coupling, and 0.03 below with it.", "The hull is built from a list of measured and predicted phases of these elements, in the same method. Most of those were relaxed by a learned potential and then loosely by DFT, which in a few left the potential's cell as it was.", "In our tests the cohesive energies of 22 transition metals missed by 0.4 eV per atom on average, and a compound carries its elements' errors in proportion.", "Without spin–orbit coupling, which lowers free atoms of Tl, Pb, Bi and Po, the cohesive energy is too high.", "The states at the Fermi level are averaged over about 0.1 eV.", "Our list of phases has no other structure of this formula, so none was compared."], "structure": {"cell": {"a": 3.89, "c": 6.554}, "sites": [["Mg", "1a", 0, 0, 0], ["Zr", "1b", 0, 0, 0.5], ["Bi", "2h", 0.5, 0.5, 0.2589]], "relaxed_in": "r²SCAN+rVV10", "before_relaxation": {"source": "a calculated one from the Alexandria database", "space_group": "P4/mmm", "cell": {"a": 3.953, "c": 6.574}, "sites": [["Mg", "1a", 0, 0, 0], ["Zr", "1b", 0, 0, 0.5], ["Bi", "2h", 0.5, 0.5, 0.2601]]}}, "values": {"formation_energy_eV_per_atom": -0.264, "energy_above_hull_meV_per_atom": 132, "cohesive_energy_eV_per_atom": 3.49, "band_gap_eV": 0.0, "states_at_fermi_level_per_eV_per_atom": 0.5, "unenhanced_sommerfeld_coefficient_mJ_per_K2_per_mol_of_atoms": 1.17, "density_g_per_cm3": 8.93, "volume_Å3_per_atom": 24.8, "magnetic_order": "none", "formation_energy_with_spin_orbit_eV_per_atom": -0.233, "band_gap_with_spin_orbit_eV": 0.0, "states_at_fermi_level_with_spin_orbit_per_eV_per_atom": 0.42, "dimensions_of_bonding": 3, "is_polar": false, "nearest_neighbours_Å": {"Bi–Bi": 3.16, "Zr–Bi": 3.17, "Mg–Bi": 3.23}, "neighbours": {"Mg": "8 Bi at 3.23 Å and 2 Zr at 3.28 Å", "Zr": "8 Bi at 3.17 Å and 2 Mg at 3.28 Å", "Bi": "2 Bi at 3.16 and 3.39 Å, 4 Zr at 3.17 Å and 4 Mg at 3.23 Å"}, "shortest_distances_of_other_pairs_Å": {"Mg–Mg": 3.89, "Zr–Zr": 3.89}, "lowest_mixture_of_other_formulas": [{"formula": "Mg3Bi2", "space_group": "P-3m1", "share_of_atoms": 0.417, "formation_energy_eV_per_atom": -0.31, "structure_is_from": "the Materials Project"}, {"formula": "ZrBi", "space_group": "Cmcm", "share_of_atoms": 0.333, "formation_energy_eV_per_atom": -0.51, "structure_is_from": "the Materials Project"}, {"formula": "ZrBi2", "space_group": "Pnnm", "share_of_atoms": 0.25, "formation_energy_eV_per_atom": -0.387, "structure_is_from": "the Materials Project"}], "energy_above_that_mixture_meV_per_atom": 132}, "notes_on_the_results": {"notes": ["The formation energy is relative to hcp Mg, ω-Zr (lower in r²SCAN+rVV10 than its usual form) and rhombohedral Bi.", "No lower state came from starting with parallel or opposed spins. The first, coarse run had moments, which died in the relaxation."], "on_the_method": {"known_error": "On compounds with a large volume per atom in our tests, it missed measured formation enthalpies by 0.06 eV per atom and volumes by 1.7% on average. Its competing phases and elements may have used any of our builds. Put on one zero, their energies agreed within 0.13 meV per atom in nine of ten, but about one magnetic run in fifty ended in another state."}}, "run_times": {"relaxation_and_ground_state": ["The learned potential PET-MAD, first guess at the structure, which DFT may not use (4 atoms): 12 s on 4 vCPUs (AMD EPYC).", "r²SCAN+rVV10 single point, 10 runs: from 7 s (4 atoms, 400 k-points, light settings) to 21 s (8 atoms, 192 k-points, spin-polarised, light settings) on 4 vCPUs (Intel Xeon), summing to 2.2 min.", "r²SCAN+rVV10 relaxation, 3 runs (4 atoms): from 5 s (384 k-points, spin-polarised, 6 steps) to 21 s (2,016 k-points, 4 steps) on 16 vCPUs, summing to 36 s.", "r²SCAN+rVV10 single point with band energies (4 atoms, 432 k-points, bands at 209 k-points): 21 s on 4 vCPUs (Intel Xeon).", "r²SCAN+rVV10 single point with density of states (4 atoms, 2,025 k-points): 6 s on 16 vCPUs (AMD EPYC).", "r²SCAN+rVV10+SOC single point with density of states (4 atoms, 2,025 k-points): 32 s on 16 vCPUs (Intel Xeon).", "Together these used 31 vCPU-minutes."]}}